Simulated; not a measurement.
{"formula": "NaIn(TeO3)2", "space_group": "Pbca", "property": "the gap in a hybrid whose exact exchange follows the crystal's screening at every distance", "method": {"name": "a range-separated dielectric-dependent hybrid, starting from the crystal as relaxed in r²SCAN", "program": "dft", "run_in": "DD-RSH-CAM with spin–orbit coupling", "in_general": "DD-RSH-CAM (Chen et al., 2018, Phys. Rev. Materials 2, 073803) has full exact exchange at short range, and at long range a share 1/ε∞, by r²SCAN. Elements beyond Ni bring spin–orbit coupling, except beside some lanthanides. Zero-point motion is omitted. On 37 semiconductors without O or Cu, at measured cells, its mean error was 0.16 eV, and plain HSE06's 0.22. Many oxides' gaps are 0.5 to 1 eV too wide. The DFT code gives the permittivity, the screening and the levels. Our own scripts fit the range, and find the band edges, taking levels between the k-mesh's points from a like hybrid of shorter range."}, "notes": ["The DFT code calculated the crystal as relaxed in r²SCAN, with no atom moved, and made its orbitals self-consistent in the dielectric-dependent hybrid DD-RSH-CAM. Here its share of exact exchange falls from 100% at short range to 25.8% at long range, and the rest is PBE's. The share is half way down when two electrons are 0.37 Å apart."], "values": {"band_gap_by_DD-RSH-CAM_in_eV": 5.48, "excess_of_the_least_direct_gap_over_the_band_gap_by_DD-RSH-CAM_in_eV": 0, "electronic_permittivity_by_r²SCAN": 3.88, "inverse_range_of_the_screening_in_Å⁻¹": 1.3}, "structure": {"cell": {"a": 8.314, "b": 13.644, "c": 10.667}, "sites": [["Na", "8c", 0.1072, 0.1423, 0.2675], ["In", "8c", 0.2055, 0.0136, 0.0031], ["Te", "8c", 0.0305, 0.0813, 0.7183], ["Te", "8c", 0.1529, 0.745, 0.0176], ["O", "8c", 0.001, 0.5134, 0.6269], ["O", "8c", 0.0989, 0.7329, 0.6837], ["O", "8c", 0.1047, 0.5325, 0.1338], ["O", "8c", 0.1594, 0.1683, 0.0463], ["O", "8c", 0.1839, 0.5555, 0.8304], ["O", "8c", 0.236, 0.1385, 0.4757]], "relaxed_in": "r²SCAN", "starting_structure": "a measured one from the Crystallography Open Database"}, "notes_on_the_results": {"notes": ["The share at long range is the inverse of the electronic permittivity, which by perturbation theory in r²SCAN is 3.88, the mean of the principal values 3.82, 3.83 and 3.97.", "The inverse range, μ = 1.30 Å⁻¹, is fitted to the screening, as calculated at 2730 wavevectors in the random-phase approximation on r²SCAN's bands.", "Band gap in DD-RSH-CAM, with spin–orbit coupling: 5.48 eV, direct, at Γ. Without the coupling the band gap is 5.51 eV."]}, "run_times": {"this_calculation": ["r²SCAN DFPT permittivity and Born charges with their ground state (80 atoms, 12 k-points, further k-points of its own for the field's response): 77 s on 16 vCPUs (AMD EPYC).", "RPA@r²SCAN dielectric matrix at one q-point with its ground state (80 atoms, 1 k-point, 5,048 empty bands, 100 eV screening cutoff): 6.4 min on 16 vCPUs (AMD EPYC).", "DD-RSH-CAM single point (80 atoms, 4 k-points): 4.7 min on 32 vCPUs (AMD EPYC).", "DD-RSH-CAM's screened stand-in single point with band energies (80 atoms, 4 k-points, bands at 6 k-points): 11 min on 32 vCPUs (AMD EPYC).", "r²SCAN+SOC single point with band energies (80 atoms, 8 k-points, with a search for the band edges over many further k-points): 2.9 min on 16 vCPUs (Intel Xeon).", "DD-RSH-CAM+SOC single point (80 atoms, 4 k-points): 3.7 h on 32 vCPUs (Intel Xeon).", "Together these used 129 vCPU-hours."]}}